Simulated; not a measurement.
{"formula": "ScCu5Au6", "space_group": "Cmmm", "property": "electric field gradients and quadrupole couplings", "method": {"name": "r²SCAN", "program": "dft", "known_error": "These runs use's own PAW data, which differ from the ground state's."}, "notes": ["The gradients are for atoms at rest. Vzz is the tensor's principal value of largest size. A coupling is the size of eQVzz/h, for the isotope's tabulated quadrupole moment Q (Stone, IAEA, INDC(NDS)-0833, 2021). A site's number counts its element's sites in the structure's order.", "Spin–orbit coupling is left out, which can move the gradients at and beside Au. In our tests it moved some heavy elements' by next to nothing, and Bi's in Bi₂Se₃ by over half."], "caution": "Some of these results are doubtful; see the notes after them.", "values": {"sites": {"Sc": {"Vzz_1e21_V_per_m2": 1.13, "asymmetry": 0.15, "isotope": "45Sc", "quadrupole_coupling_size_MHz": 5.99, "highest_NQR_line_MHz": 1.28}, "Cu1": {"Vzz_1e21_V_per_m2": 1.61, "asymmetry": 0.17, "isotope": "63Cu", "quadrupole_coupling_size_MHz": 8.58, "highest_NQR_line_MHz": 4.31}, "Cu2": {"Vzz_1e21_V_per_m2": -1.44, "asymmetry": 0.56, "isotope": "63Cu", "quadrupole_coupling_size_MHz": 7.68, "highest_NQR_line_MHz": 4.04}, "Cu3": {"Vzz_1e21_V_per_m2": 0.61, "asymmetry": 0.79, "isotope": "63Cu", "quadrupole_coupling_size_MHz": 3.23, "highest_NQR_line_MHz": 1.77}, "Au1": {"Vzz_1e21_V_per_m2": -8.87, "asymmetry": 0.18, "Vzz_axis": "along b", "isotope": "197Au", "quadrupole_coupling_size_MHz": 117, "highest_NQR_line_MHz": 59.0}, "Au2": {"Vzz_1e21_V_per_m2": 8.07, "asymmetry": 0.01, "Vzz_axis": "at 57° to its shortest bond (to Cu)", "isotope": "197Au", "quadrupole_coupling_size_MHz": 107, "highest_NQR_line_MHz": 53.4}}}, "structure": {"cell": {"a": 4.113, "b": 12.341, "c": 7.217}, "sites": [["Sc", "2a", 0, 0, 0], ["Cu", "2d", 0, 0, 0.5], ["Cu", "4i", 0, 0.3288, 0], ["Cu", "4j", 0, 0.3381, 0.5], ["Au", "4l", 0, 0.5, 0.2565], ["Au", "8n", 0, 0.1693, 0.2599]], "relaxed_in": "r²SCAN", "starting_structure": "a calculated one from the Alexandria database"}, "ground_state": {"method": "r²SCAN", "program": "dft", "energy_above_hull_meV_per_atom": 74, "magnetic_order": "none"}, "notes_on_the_results": {"notes": ["At Au2, a coarser mesh of k-points changes the gradient by 6%.", "By Löwdin's projections in the DFT code, Au1's d orbitals hold 9.69 electrons, and dxy + dx²−y² − (dxz + dyz)/2 − dz² is −0.02, with z along the axis of Vzz; Au2's d orbitals hold 9.73 electrons, and dxy + dx²−y² − (dxz + dyz)/2 − dz² is +0.02, with z along the axis of Vzz. These counts move charge from anions to cations, so they compare only between sites with like neighbours, and to about 0.03 electron. A positive imbalance makes Vzz more positive, but uneven p orbitals, which aren't counted, often outweigh it.", "The gradient at Au1 and Au2 is less sure than the known error says. Those of linear gold(I) were 11 to 38% too small, and those of square-planar gold(III) up to 1.9 mm/s off, most of all where the measured one is near zero.", "At Sc, Cu1, Cu2 and Cu3, a coarser mesh of k-points may change the gradient by up to a quarter, or by 0.04 × 10²¹ V/m² where it is small."]}, "run_times": {"this_property": ["r²SCAN single point with electric field gradients (12 atoms, 1,120 k-points): 2.3 min on 4 vCPUs (Intel Xeon).", "r²SCAN single point with electric field gradients on a coarser k-mesh as a check (12 atoms, 480 k-points): 46 s on 4 vCPUs (Intel Xeon).", "r²SCAN single point (12 atoms, 480 k-points): 1.7 min on 4 vCPUs (Intel Xeon).", "Together these used 19 vCPU-minutes."]}}